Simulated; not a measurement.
{"material": "amorphous Ge₃₂Sb₃₂Se₃₆", "family": "infrared chalcogenide glasses", "design": {"base": "Ge", "second": "Se", "second_percent": 36, "third": "Sb", "third_percent": 32, "fourth": null, "fourth_percent": 0}, "nominal_atomic_percent": {"Ge": 32.0, "Sb": 32.0, "Se": 36.0}, "method": "One cell of this glass, which learned potentials quenched from the melt and DFT then relaxed. One cell's values scatter about the glass's. The melts were cooled under a load, which was chosen to bring six trial glasses near their measured densities. So fast a quench leaves more disorder than a real glass has, and the composition may really crystallise or unmix. VASP then calculated the cells in r²SCAN+rVV10 at one k-point, without spin. A learned potential proposes how the ions follow a strain or a field, and directions in which it slides are pinned. That can leave one cell's modulus a fifth too high. The moduli are Voigt's averages, an upper bound. Neighbours are counted within 0.4 Å of the sum of their covalent radii but not across four-membered rings, and their means are over the atoms. The mean bond length averages each kind of bond's median. The formation energy is from the elements' crystals and molecules, with no correction. The electrons' responses are plain r²SCAN's. The spectrum is of independent electrons on a finer mesh, with the empty bands raised by HSE06's shift. Tauc's line is fitted where α is 100,000 to 400,000 per cm. The index is at 1550 nm, from that spectrum alone. The index leaves out the defects' absorption, below the Tauc gap or under 0.25 eV in r²SCAN. A nearly gapless cell's index can be a fifth from the others'.", "check_against_measurements": {"summary": "Against measurements on chalcogenide films and glasses, this method's mean error, and its root-mean-square error in a change, were: density 3% low and 4% (32 cases, and 1 with no value); Young's modulus 14% low and 20% (32 cases); index 7% high and 11% (18 cases); dielectric constant κ 4% high and 24% (8 cases, and 2 with no value); Tauc gap 22% low and 29% (27 cases). Over amorphous materials of all sorts, they were 1% high and 2% for 50 bond lengths, and 1% high and 13% for 53 coordination numbers. Between like materials the Tauc gap did no better than predicting no change. There were too few cases to judge dielectric constant κ. No formation energy or thermal conductivity was compared.", "properties": {"density": {"bar": "met", "least_change_taken_as_resolved": "10%"}, "Young's modulus": {"bar": "missed, with an error in a change of 20%, against a bar of 13% and 44% for predicting no change", "least_change_taken_as_resolved": "22%"}, "refractive index": {"bar": "missed, with an error in a change of 11%, against a bar of 3.5% and 22% for predicting no change", "least_change_taken_as_resolved": "13%"}, "mean bond length": {"bar": "missed, with an error in a change of 2.7% among films, against a bar of 2% and 22% for predicting no change", "least_change_taken_as_resolved": "4%"}, "mean coordination number": {"bar": "missed, with an error in a change of 13% (15% among films), against a bar of 10% and 69% for predicting no change", "least_change_taken_as_resolved": "17%"}}, "failed": {"Tauc gap, between like materials": "an error in a change of 29%, against a bar of 9% and 24% for predicting no change"}}, "atoms_in_the_cell": {"Ge": 32, "Sb": 32, "Se": 36}, "density_g_per_cm3": 5.256, "youngs_modulus_gpa": 33.561, "mean_coordination": 3.04, "mean_bond_length_angstrom": 2.599, "formation_energy_ev_per_atom": -0.054, "refractive_index": 4.3, "tauc_gap_ev": 0.588, "bulk_modulus_gpa": 23.158, "shear_modulus_gpa": 13.334, "hse06_gap_between_levels_at_gamma_ev": 0.698, "failures": ["It gave no response to a field. Its ε∞ was very uneven or far too large, as a level in the gap can make it, and is left out."], "structure_from_the_learned_potential": {"cubic_cell_side_angstrom": 14.23, "positions_angstrom": {"Ge": [[2.044, 9.652, 14.139], [2.031, 9.389, 11.696], [10.367, 6.97, 1.957], [10.536, 13.263, 13.586], [12.566, 3.581, 12.205], [9.036, 8.709, 13.386], [0.763, 2.188, 4.101], [10.163, 6.526, 4.38], [0.77, 10.747, 3.209], [9.243, 13.075, 8.559], [7.54, 5.175, 0.182], [9.45, 9.996, 3.581], [6.182, 10.678, 8.004], [1.393, 3.04, 7.547], [4.498, 5.254, 7.864], [12.8, 13.355, 4.529], [9.364, 5.645, 8.095], [2.305, 5.134, 6.701], [5.404, 2.215, 0.589], [10.633, 10.373, 10.606], [8.952, 8.197, 7.557], [1.864, 7.497, 1.146], [4.785, 7.903, 13.337], [3.961, 13.135, 0.909], [1.119, 3.556, 9.871], [11.721, 1.815, 13.788], [13.879, 1.925, 6.276], [9.264, 11.878, 11.996], [8.35, 12.938, 1.586], [9.692, 1.339, 7.929], [3.024, 12.131, 9.24], [8.035, 4.32, 6.438]], "Sb": [[10.845, 5.657, 11.797], [5.173, 3.0, 9.073], [4.197, 7.798, 8.771], [3.431, 2.274, 4.454], [6.826, 13.369, 4.786], [6.239, 9.471, 10.408], [6.505, 5.388, 2.677], [2.796, 11.663, 4.773], [13.913, 0.431, 2.388], [11.893, 4.827, 7.939], [4.307, 9.534, 3.534], [0.514, 6.151, 9.998], [1.712, 8.253, 3.697], [4.181, 13.794, 3.474], [8.938, 0.675, 3.46], [1.252, 7.383, 7.527], [3.362, 3.372, 11.299], [4.433, 10.445, 0.719], [12.503, 8.399, 10.274], [12.484, 6.816, 5.958], [3.423, 1.429, 7.265], [8.544, 4.435, 10.381], [2.062, 0.413, 13.916], [12.129, 9.868, 14.19], [0.285, 11.458, 0.66], [0.071, 10.681, 10.404], [3.768, 0.515, 11.567], [2.878, 5.215, 4.134], [3.009, 6.917, 11.3], [11.328, 2.643, 6.153], [10.198, 4.86, 0.285], [13.852, 5.963, 0.654]], "Se": [[7.242, 11.27, 3.221], [8.389, 8.052, 4.887], [12.14, 2.232, 1.894], [1.418, 10.793, 8.157], [0.441, 4.183, 13.208], [13.539, 7.995, 12.852], [7.631, 1.966, 6.816], [3.063, 2.549, 0.811], [8.501, 8.465, 1.629], [13.418, 2.278, 10.41], [12.254, 8.437, 2.126], [12.979, 10.988, 4.451], [4.909, 12.73, 7.937], [7.659, 10.754, 13.305], [10.467, 13.532, 5.146], [8.28, 11.392, 7.07], [7.865, 13.102, 10.527], [10.785, 12.188, 1.483], [14.113, 13.812, 6.501], [11.392, 8.768, 7.256], [8.925, 4.44, 4.126], [6.476, 3.45, 13.107], [9.732, 2.155, 10.168], [1.828, 14.026, 9.964], [12.69, 14.013, 12.949], [4.037, 6.363, 0.886], [5.386, 9.094, 6.482], [5.94, 14.204, 0.014], [3.864, 11.016, 11.209], [5.918, 5.324, 5.93], [9.422, 1.14, 13.796], [8.906, 8.721, 10.167], [11.337, 12.048, 9.018], [0.459, 4.499, 3.346], [7.093, 6.992, 12.851], [6.398, 2.746, 2.678]]}}, "structure_relaxed_by_dft": {"cubic_cell_side_angstrom": 14.201, "positions_angstrom": {"Ge": [[2.05, 9.532, 14.147], [2.05, 9.406, 11.702], [10.308, 6.808, 1.904], [10.507, 13.271, 13.597], [12.429, 3.615, 12.127], [9.022, 8.669, 13.548], [0.842, 2.157, 4.094], [10.648, 5.94, 4.222], [0.909, 10.635, 3.251], [9.204, 13.257, 8.674], [7.441, 5.12, 0.095], [9.746, 9.895, 3.391], [6.179, 10.774, 8.089], [1.349, 3.093, 7.517], [4.53, 5.392, 7.869], [12.786, 13.27, 4.541], [9.374, 5.799, 7.906], [2.349, 5.17, 6.663], [5.337, 2.123, 0.43], [10.482, 10.398, 10.579], [9.039, 8.369, 7.422], [1.885, 7.342, 1.119], [4.761, 7.83, 13.202], [4.053, 12.927, 0.849], [0.992, 3.644, 9.83], [11.671, 1.87, 13.784], [13.837, 1.926, 6.221], [9.209, 11.875, 12.046], [8.297, 12.882, 1.672], [9.608, 1.489, 7.911], [2.827, 12.147, 9.263], [7.996, 4.434, 6.288]], "Sb": [[10.756, 5.749, 11.701], [5.116, 3.09, 9.076], [4.292, 7.926, 8.807], [3.536, 2.235, 4.485], [6.689, 13.231, 4.827], [6.192, 9.523, 10.485], [6.366, 5.283, 2.582], [2.998, 11.381, 4.819], [13.89, 0.39, 2.402], [11.912, 4.886, 7.879], [4.429, 9.199, 3.57], [0.42, 6.274, 9.773], [1.767, 8.075, 3.697], [4.087, 13.597, 3.446], [8.91, 0.557, 3.606], [1.182, 7.446, 7.299], [3.244, 3.468, 11.269], [4.5, 10.174, 0.769], [12.362, 8.378, 10.173], [12.796, 6.953, 6.065], [3.407, 1.489, 7.322], [8.463, 4.67, 10.234], [2.083, 0.223, 13.847], [12.134, 9.918, 14.151], [0.359, 11.402, 0.722], [14.161, 10.667, 10.587], [3.621, 0.54, 11.427], [2.954, 5.13, 4.104], [2.902, 6.89, 11.181], [11.284, 2.723, 6.083], [10.105, 4.796, 0.15], [13.764, 5.986, 0.67]], "Se": [[7.313, 11.179, 3.318], [9.275, 7.882, 4.916], [12.165, 2.258, 1.921], [1.182, 10.756, 8.288], [0.339, 4.254, 13.118], [13.405, 7.865, 12.96], [7.546, 2.1, 6.767], [2.983, 2.396, 0.768], [8.335, 8.266, 1.753], [13.256, 2.34, 10.292], [12.025, 8.501, 2.151], [13.064, 10.89, 4.493], [4.708, 12.702, 7.903], [7.706, 10.733, 13.481], [10.468, 13.34, 5.218], [8.224, 11.652, 7.165], [7.822, 13.224, 10.65], [10.805, 12.252, 1.538], [14.041, 13.777, 6.542], [11.687, 8.848, 7.533], [8.704, 4.388, 3.915], [6.4, 3.43, 12.936], [9.52, 2.31, 10.168], [1.547, 14.002, 9.993], [12.645, 14.037, 12.903], [3.947, 6.102, 0.61], [5.975, 9.086, 6.47], [5.949, 14.11, 14.039], [3.726, 11.201, 11.29], [5.906, 5.523, 5.875], [9.375, 1.169, 13.825], [8.741, 8.678, 10.165], [11.253, 12.134, 9.062], [0.455, 4.497, 3.486], [7.077, 6.987, 12.799], [6.396, 2.641, 2.48]]}}, "run_times": ["melt and quench on a learned NEP in LAMMPS, and an anneal on PET-MAD-S 1.6, 6 runs (100 atoms): 1,137 to 1,495 s each on 4 vCPUs (AMD EPYC).", "r²SCAN+rVV10 relaxation in VASP, 6 runs (100 atoms): 677 to 2,451 s each on 16 vCPUs (AMD EPYC, Intel Xeon).", "r²SCAN response to a field in VASP, with no result, 2 runs: 5,318 to 7,574 s each on 16 vCPUs (AMD EPYC).", "r²SCAN+rVV10 elastic constants in VASP, 6 runs (100 atoms): 676 to 1,448 s each on 16 vCPUs (AMD EPYC, Intel Xeon).", "HSE06 levels in VASP, 4 runs (100 atoms): 151 to 381 s each on 16 vCPUs (AMD EPYC, Intel Xeon).", "r²SCAN optical spectrum in VASP, 4 runs (100 atoms): 546 to 783 s each on 16 vCPUs (AMD EPYC, Intel Xeon).", "r²SCAN response to a field in VASP, 2 runs (100 atoms): 2,819 to 4,186 s each on 16 vCPUs (AMD EPYC).", "r²SCAN+rVV10 force constants in VASP, 2 runs (100 atoms): 653 to 711 s each on 16 vCPUs (AMD EPYC, Intel Xeon)."]}